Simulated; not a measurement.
{"formula": "Sn(NH2)2F2", "space_group": "C2/m", "property": "lattice thermal conductivity", "of": {"temperature_K": 300}, "method": {"name": "the phonons' Boltzmann equation with three-phonon, four-phonon and isotope scattering, and wave-like tunnelling between branches, on forces from r²SCAN+rVV10", "program": "The DFT code, and phono3py 4.13, with our own scripts for the force constants, the four-phonon rates and the isotopes' scattering", "known_error": "In our test of r²SCAN+rVV10 near 300 K on 14 crystals of layers or chains, and none of molecules, it was typically a factor of 1.4 from the measured value, and mostly too high. None of those was a metal or a magnet, or held hydrogen. Our first tests had four-phonon rates from the quartic constants alone. With this record's method, on r²SCAN's or r²SCAN+rVV10's forces from the DFT code, 68 crystals' conductivities near 300 K lay a median of 12% above their measured values, and missed them by a factor of 1.3 on average. Most of those have no molecular ion."}, "notes": ["The conductivity is a mean over directions, for the perfect lattice as it is at 0 K, whether or not that survives to this temperature.", "The force constants were fitted to the forces in 158 randomly displaced supercells, with Born charges found by perturbation theory with r²SCAN.", "Across weak bonds the value is the least sure: in three layered crystals, other random supercells moved it by 11 to 24%, and the ratio of the best direction to the worst by up to 37%.", "The strongest bonds set the cubic forces' share, which says little of a loosely held atom.", "The carriers' medians are weighted by the heat that each mode carries, and that of the free path needn't be the product of the other two. These medians follow whichever modes still carry the heat, so more scattering can raise them.", "The carriers' speed along a direction is only its part that way, and the figures that name no direction are of the mean.", "Branches are counted from the lowest at each wavevector.", "The phonons' mesh has 1,170 wavevectors, and a listed mode's share of the heat is that of all its equivalent wavevectors together. The modes nearest Γ also stand for the longer waves that the mesh misses, so their shares, and those of the lowest frequencies, depend on the mesh.", "Tunnelling between branches is in the conductivity, and is left out of the shares of the heat and of the medians.", "The grains' walls are taken to scatter every phonon. The values by axis within one grain have the bulk crystal's tunnelling.", "Hydrogen's zero-point motion is large, and its effect on the force constants is left out. In our test, r²SCAN gave LiH 1.5 times its measured conductivity, and NaH 3 times a pressed pellet's.", "Wavevectors q are in the reciprocal axes of the conventional cell.", "The values leave out spin–orbit coupling.", "The remaining notes are on the crystal's structure and ground state.", "The gap in r²SCAN+rVV10 is typically 20 to 30% too narrow, by our tests."], "structure": {"cell": {"a": 10.676, "b": 3.265, "c": 4.974, "beta": 107.35}, "sites": [["Sn", "2a", 0, 0, 0], ["N", "4i", 0.3891, 0, 0.7629], ["H", "4i", 0.294, 0, 0.7696], ["H", "4i", 0.3872, 0, 0.5567], ["F", "4i", 0.1195, 0, 0.7548]], "relaxed_in": "r²SCAN+rVV10", "starting_structure": "a measured one, of the deuterated compound, from the Crystallography Open Database"}, "values": {"conductivity_W_per_m_K": 7.5, "conductivity_by_axis_W_per_m_K": {"a": 4.8, "b": 15, "c": 2.9}, "principal_conductivities_W_per_m_K": [2.2, 4.9, 15], "isotopically_pure_conductivity_W_per_m_K": 7.5, "conductivity_in_100_nm_grains_W_per_m_K": 5.6, "conductivity_by_axis_within_one_100_nm_grain_W_per_m_K": {"a": 3.5, "b": 11, "c": 2.4}, "frequency_below_which_heat_is_carried_in_100_nm_grains_cm-1": {"50%": 92, "90%": 399}, "percent_of_heat_by_the_lowest_three_branches_in_100_nm_grains": 66, "lattice_thermal_diffusivity_mm2_per_s": 3.2, "isochoric_heat_capacity_MJ_per_m3_K": 2.37, "heat_carriers": {"median_free_path_nm": 22, "median_speed_km_per_s": 4.0, "median_lifetime_ps": 5.6, "percent_of_heat_capacity_that_carries_half_the_heat": 1.9}, "heat_carriers_along_the_best_direction": {"median_speed_km_per_s": 4.5, "median_lifetime_ps": 5.0, "percent_of_heat_capacity_that_carries_half_the_heat": 1.1}, "heat_carriers_along_the_worst_direction": {"median_speed_km_per_s": 1.3, "median_lifetime_ps": 7.4, "percent_of_heat_capacity_that_carries_half_the_heat": 0.82}, "frequency_below_which_heat_is_carried_cm-1": {"50%": 63, "90%": 359}, "percent_of_heat_by_frequency_cm-1": {"0 to 50": 18, "50 to 100": 45, "100 to 150": 13, "150 to 200": 6, "200 to 250": 6, "250 to 300": 2, "300 to 350": 0, "350 to 400": 3, "400 to 450": 2, "450 to 500": 2, "over 500": 3}, "percent_of_heat_by_branch": {"1": 11, "2": 33, "3": 29, "4": 2, "5": 1, "6": 5, "7 to 27": 18}, "modes_that_carry_the_most_heat": [{"branch": 3, "at": "q = (1/5, 1/13, 0)", "equivalent_wavevectors": 4, "frequency_cm-1": 55, "speed_km_per_s": 6.4, "lifetime_ps": 28, "percent_of_heat": 4.6}, {"branch": 3, "at": "q = (0, 1/13, 0)", "equivalent_wavevectors": 2, "frequency_cm-1": 54, "speed_km_per_s": 6.5, "lifetime_ps": 41, "percent_of_heat": 4.5}, {"branch": 2, "at": "q = (1/5, 1/13, 0)", "equivalent_wavevectors": 4, "frequency_cm-1": 35, "speed_km_per_s": 4.9, "lifetime_ps": 21, "percent_of_heat": 2.0}, {"branch": 2, "at": "q = (2/5, 1/13, 0)", "equivalent_wavevectors": 4, "frequency_cm-1": 55, "speed_km_per_s": 5.8, "lifetime_ps": 16, "percent_of_heat": 1.6}, {"branch": 3, "at": "q = (1/5, 1/13, −1/9)", "equivalent_wavevectors": 4, "frequency_cm-1": 56, "speed_km_per_s": 6.0, "lifetime_ps": 12, "percent_of_heat": 1.6}, {"branch": 3, "at": "q = (0, 1/13, 1/9)", "equivalent_wavevectors": 4, "frequency_cm-1": 56, "speed_km_per_s": 6.1, "lifetime_ps": 9.6, "percent_of_heat": 1.4}, {"branch": 3, "at": "q = (1/5, 0, 0)", "equivalent_wavevectors": 2, "frequency_cm-1": 34, "speed_km_per_s": 5.3, "lifetime_ps": 25, "percent_of_heat": 1.4}, {"branch": 2, "at": "q = (3/5, 1/13, 0)", "equivalent_wavevectors": 4, "frequency_cm-1": 58, "speed_km_per_s": 6.0, "lifetime_ps": 13, "percent_of_heat": 1.3}], "heat_capacity_weighted_anharmonic_linewidth_percent_of_frequency": 2.0, "cubic_forces_at_classical_thermal_displacements_percent_of_harmonic": 19, "four_phonon_percent_of_heat_carrying_phonons_scattering": 12, "tunnelling_percent_of_conductivity": 2}, "ground_state": {"method": "r²SCAN+rVV10", "program": "dft", "energy_above_hull_meV_per_atom": 0, "magnetic_order": "none"}, "notes_on_the_results": {"notes": ["The isotopes' scattering is by Tamura's formula, with each atom's density of modes from our own sum over 37,037 wavevectors, in place of phono3py's widths.", "The four-phonon rates are our own sum of the golden rule. Beside the quartic constants, their amplitude has the cubic ones in second order, which cancel much of the quartic term where stiff bonds swing.", "Resonances, which the three-phonon rates already count, are subtracted from the four-phonon ones, and a rate that then falls below zero is set to zero.", "The direction of the lowest principal value lies 14° from the normal to a and b.", "The conductivity would be 15% higher without four-phonon scattering, and 7% lower in the relaxation-time approximation.", "Our own correction for the longest sound waves, which phono3py's mesh samples poorly, gives 9% of the conductivity.", "Tunnelling isn't calculated again for the mean values without four-phonon scattering, with one isotope of each element and in grains, but is held at 0.18 W/(m K).", "By the fitted force constants, the lowest optical mode at Γ is 122 cm⁻¹, moving the atoms mostly along b, with 100% of its kinetic energy on F; and the lowest mode of the waves that double the cell, at the zone-boundary point q = (1, 0, 0), is 26 cm⁻¹, moving the atoms mostly along b, with 63% of its kinetic energy on Sn, 20% on F and 15% on N. Under 40 cm⁻¹ the fit can be off by tens of cm⁻¹, and can hide a weak instability.", "A separate calculation of its harmonic spectrum, by frozen waves, found no imaginary mode at its own wavevectors."]}, "run_times": {"this_property": ["Drawing of randomly displaced supercells: 1 s on 4 vCPUs (Intel Xeon).", "r²SCAN+rVV10 single point, 138 runs: from 6 s (27 atoms, 2×2×2 k-mesh) to 18 s (45 atoms, 8 k-points) on 4 vCPUs (AMD EPYC), summing to 26 min.", "r²SCAN+rVV10 single point, 24 runs: from 5 s to 10 s (both of those: 45 atoms, 12 k-points) on 16 vCPUs (AMD EPYC), summing to 2.9 min.", "r²SCAN DFPT permittivity and Born charges with their ground state (9 atoms, 120 k-points, further k-points of its own for the field's response): 10 s on 16 vCPUs (AMD EPYC).", "phono3py and our own script, phonon Boltzmann transport with three-phonon scattering and randomly sampled four-phonon processes, after a fit of force constants to given forces (9 atoms, 1,170 three-phonon q-points): 25 min on 16 vCPUs (AMD EPYC).", "Together these used 9.2 vCPU-hours."]}}